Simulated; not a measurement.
{"formula": "Cs2USe3", "space_group": "Cmcm", "property": "effective masses", "method": {"name": "r²SCAN+rVV10 without spin–orbit coupling or phonons, as the bare bands' conductivity masses, averaged over each edge's carriers at 300 K", "program": "The DFT code and BoltzTraP2 26.3.1"}, "notes": ["A carrier's mass is the harmonic mean over directions.", "The distance to the next band is the least at one k-point, among the states within 0.1 eV of the edge.", "The moments are held in their order, which a real crystal may have lost at 300 K. Another order, even of nearly the same energy, can halve or double a heavy mass.", "Values are capped at 50 mₑ. A heavier mass is only rough, and the interpolation's noise can make it far too light.", "In reality an actinide's 5f bands are much changed by spin–orbit coupling and by correlation, which are left out, so the figures for any edge that is made of them are only a rough guide.", "Coordinates of k are in the reciprocal axes of the conventional cell.", "The remaining notes are on the crystal's structure and ground state.", "A partly filled 5f shell has several states in r²SCAN, and a calculation can end in one that is up to 0.1 eV per atom above the lowest, with another gap and another ranking of the magnetic orders.", "The ground state's moments on uranium are the spins alone, without the orbital moments that spin–orbit coupling brings. The real moments on uranium, and their order, may be quite different, or they may vanish.", "r²SCAN puts the filled 5f levels of uranium too high and the empty ones too low, so the real gap may be much wider than r²SCAN's.", "With spin–orbit coupling a gap in r²SCAN+rVV10 is usually too narrow, so it needn't be nearer the real one than the gap without.", "r²SCAN+rVV10 can choose the wrong magnetic order, or give one to a crystal that really has none."], "caution": "Some of these results are doubtful; see the notes after them.", "structure": {"cell": {"a": 13.218, "b": 9.654, "c": 7.595}, "sites": [["Cs", "8g", 0.1542, 0.1633, 0.25], ["U", "4c", 0, 0.5835, 0.25], ["Se", "4c", 0, 0.8571, 0.25], ["Se", "8e", 0.3575, 0, 0]], "relaxed_in": "r²SCAN+rVV10", "starting_structure": "a calculated one, made by putting other elements into a structure from the Materials Project or the Crystallography Open Database and relaxing it with the learned potential PET-OMat"}, "values": {"electron_mass_mₑ": 8.6, "electron_masses_by_direction_mₑ": {"along c": 3.0, "along a": "over 50", "along b": "over 50"}, "electron_density_of_states_mass_mₑ": 9.8, "effective_density_of_conduction_states_at_300_K_per_cm3": 7.7e+20, "conduction_bottom_at": "zone-boundary point k = (1, 0, 0.5)", "distance_to_the_next_conduction_band_of_its_spin_eV": 0.07, "hole_mass_mₑ": "over 50", "hole_masses_by_direction_mₑ": {"along c": "over 50", "along b": "over 50", "along a": "over 50"}, "hole_density_of_states_mass_mₑ": 22, "effective_density_of_valence_states_at_300_K_per_cm3": 2.5e+21, "valence_top_at": "zone-boundary point k = (0.5, 0.5, 0.5)", "distance_to_the_next_valence_band_of_its_spin_eV": 0.18}, "ground_state": {"method": "r²SCAN+rVV10", "program": "dft", "energy_above_hull_meV_per_atom": 40, "magnetic_order": "antiferromagnetic"}, "notes_on_the_results": {"notes": ["The conduction band comes within 0.02 eV of its bottom at a point near k = (0.03, 0.64, 0.5) too.", "Electrons, whose edge lies at the zone-boundary point k = (1, 0, 0.5): 2.96 mₑ along c, 130 along a and 310 along b, with a harmonic mean of 8.59. Their band comes within 0.02 eV of that edge at a point near k = (0.03, 0.64, 0.5), where the gap counts as direct. Their density-of-states mass, with all bands and valleys, is 9.83 mₑ. At the edge's own wavevector, the next band of its spin lies 0.19 eV higher. Among the states within 0.1 eV of the edge, that vertical distance falls to about 0.07 eV.", "The valence band comes within 0.02 eV of its top at a point near k = (0.03, 0.64, 0.5) too.", "Holes, whose edge lies at the zone-boundary point k = (0.5, 0.5, 0.5): 110 mₑ along c, 310 along b and 1400 along a, with a harmonic mean of 220. Their band comes within 0.02 eV of that edge at a point near k = (0.03, 0.64, 0.5), where the gap counts as direct. Their density-of-states mass, with all bands and valleys, is 21.7 mₑ. At the edge's own wavevector, the next band of its spin lies 0.19 eV lower. Among the states within 0.1 eV of the edge, that vertical distance falls to about 0.18 eV.", "HSE06 puts the valence top at zone-boundary point k = (1, 0, 0), so the holes' masses may differ from these.", "The gap of these bands, 0.78 eV, is well under HSE06's, 2.46, so their edges may be other states than the real ones, or have other shapes.", "The remaining notes are on the crystal's structure and ground state.", "The crystal lies 40 meV per atom above another structure of this formula, one built by analogy with a form of K₂UTe₃, in space group C2/m."], "on_the_method": {"known_error": "We have no test on magnets or on bands as narrow as its electrons' and holes', whose masses depend strongly on the functional, and whose real carriers often hop as small polarons."}}, "run_times": {"this_property": ["r²SCAN+rVV10 single point with band energies, 5 runs (12 atoms, 105 k-points, spin-polarised): from 37 s (bands at 1 k-point) to 2.9 min (bands at 320 k-points) on 16 vCPUs (Intel Xeon), summing to 9.4 min.", "BoltzTraP2, band interpolation and Boltzmann transport (12 atoms, 8 bands, 154 irreducible k-points): 3 s on 4 vCPUs (Intel Xeon).", "Together these used 2.5 vCPU-hours."]}}